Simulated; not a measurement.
{"formula": "Ba2V3F12", "space_group": "P-1", "property": "magnetocrystalline anisotropy and orbital moments", "method": {"name": "r²SCAN with spin–orbit coupling, in the projected form, by second variation, without the spins' canting", "program": "dft", "known_error": "Our tests hardly cover such a crystal, and so don't give its error. r²SCAN has no unique form for spins that can tilt. On 60 random magnets with small cells, in the DFT code but with older PAW data and coarser k-meshes, the spin–orbit part in its multicollinear form, which we trust less, differed from the projected form's by a median of 21%, and had the other sign for 6."}, "notes": ["These values belong to the calculated collinear order, which may well not be the real one, and another order would have others.", "The anisotropy is for 0 K, and includes the dipolar energy. We haven't tested the orbital moments against measurements.", "An element's sites are numbered as they come in the structure.", "The remaining notes are on the crystal's structure and ground state.", "In our tests on five chlorides and bromides, the gap in r²SCAN with a U was up to 1.5 eV too narrow. We have tested no fluoride, whose gap may be several eV too narrow.", "r²SCAN+U can choose the wrong magnetic order, or give one to a crystal that really has none."], "caution": "Some of these results are doubtful; see the notes after them.", "structure": {"cell": {"a": 5.351, "b": 6.964, "c": 7.545, "alpha": 63.71, "beta": 69.87, "gamma": 73.81}, "sites": [["Ba", "2i", 0.2088, 0.2938, 0.2597], ["V", "1a", 0, 0, 0], ["V", "2i", 0.441, 0.7218, 0.3348], ["F", "2i", 0.0252, 0.7162, 0.012], ["F", "2i", 0.0943, 0.8849, 0.2576], ["F", "2i", 0.2502, 0.4643, 0.5417], ["F", "2i", 0.3051, 0.8495, 0.5419], ["F", "2i", 0.3869, 0.0118, 0.8483], ["F", "2i", 0.4774, 0.4125, 0.862]], "relaxed_in": "r²SCAN+U (U = 1 eV on V)", "starting_structure": "a guess, made by putting other elements into another crystal's structure, and relaxing or resizing it with learned potentials"}, "values": {"anisotropy_constant_MJ_per_m3": 0.016, "anisotropy_energy_meV_per_magnetic_atom": 0.0078, "easy_axis": "[−0.48 1 0.12]", "hard_axis": "[1 0.19 −0.29]", "direction_is_clear_of_the_known_error": false, "spin_magnetisation_T": 0.35, "orbital_moments_μB": {"spins along [−0.48 1 0.12]": {"V1": -0.041, "V2": -0.042}, "spins along [0.18 −0.50 1]": {"V1": -0.038, "V2": -0.038}}}, "ground_state": {"method": "r²SCAN+U", "program": "dft", "energy_above_hull_meV_per_atom": 10, "magnetic_order": "ferromagnetic", "kind_of_order_is_decided_in_this_method": false}, "notes_on_the_results": {"notes": ["These values may be far off, even in sign, since it is an insulator whose V has 2 of one spin's d orbitals, and none of the other's, over 80% full.", "Spin–orbit coupling is added to the collinear state by second variation. In r²SCAN the spin moments within atomic spheres are V1 1.58, V2 1.84 μB. This calculation leaves out the U, so its moments and gap differ from the ground state's. Without spin–orbit coupling, and on a rough k-mesh, the gap is about 0.1 eV.", "The easiest direction comes out as [−0.48 1 0.12]. Spins along [0.18 −0.50 1] cost 0.0078 meV per magnetic atom more, and along [1 0.19 −0.29], the hardest, 0.1318. The barrier between the first two is K = 0.0161 MJ/m³, to within about 0.0001 from the k-points and their smearing. K is less than semilocal functionals usually miss by in an insulator, so which direction is easier isn't settled.", "In meV per magnetic atom, the energy along [0.18 −0.50 1] less that along [−0.48 1 0.12] is made of +0.0188 from spin–orbit coupling in second variation and −0.0110 from the dipolar fields between the atoms (without a sample's shape). Half the change in each element's spin–orbit energy is Ba −0.0001, V +0.0153, F +0.0036. That splits what two elements cause together equally between them, and would add up to the first part if second order were exact.", "Orbital moments are means over a site's atoms, projected on orthogonalised (Löwdin) atomic orbitals, in second variation, and positive where parallel to the atom's spin.", "The anisotropy field 2|K|/M would be 0.116 T and the hardness 0.41, but no field, magnetic hardness or energy product is given as a value, since K's sign isn't settled.", "The dipolar part is summed over the spin density of the run without spin–orbit coupling. It leaves out each atom's field on itself, taking an atom to be all the points that lie nearest to it. With touching spheres as the atoms, it would be −0.0126 meV per magnetic atom, in place of −0.0110.", "In its projected form, r²SCAN sees the spin density only along the direction that is being tested, so a tilt of the spins away from that direction has no exchange field. Symmetry lets the spins cant when they lie along some of these directions. The projected form leaves out the energy of that canting, which can exceed the whole anisotropy, and reverse its sign. Second variation in the multicollinear form, which includes canting but can also give an ion a false anisotropy, above all one of spin ½, would make the whole energy along [0.18 −0.50 1] less that along [−0.48 1 0.12] −0.0081 meV per magnetic atom, in place of +0.0078, and [−0.43 1 −0.78] the easiest direction.", "The finest k-mesh has 640 points, with a smearing of 0.05 eV. The directions are compared by their free energies at that smearing. The PAW data and the cutoff, of 627 eV, are the defaults of the DFT code.", "The remaining notes are on the crystal's structure and ground state.", "The magnetic order is undecided, since the lowest states are too close to rank with confidence."]}, "run_times": {"this_property": ["r²SCAN single point (17 atoms, 80 k-points, spin-polarised): 40 s on 8 vCPUs (Intel Xeon).", "NumPy and SciPy, dipolar sum over the spin density: 9 s on 8 vCPUs (Intel Xeon).", "r²SCAN single point with force-theorem magnetic anisotropy, continued from the converged state, 2 runs (17 atoms, 80 k-points, 640-point k-mesh for the non-self-consistent bands, spin-polarised): 4.7 to 5.4 min each on 8 vCPUs (Intel Xeon).", "Together these used 87 vCPU-minutes."]}}